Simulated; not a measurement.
{"formula": "Pd5Cu", "space_group": "Cmmm", "property": "magnetic ground state among collinear orders", "method": {"name": "r²SCAN", "program": "dft", "known_error": "On metals with no moment on V to Ni or in an f shell in our tests, it told rightly whether a magnet has a net moment or is an antiferromagnet in 4 of 7, gave moments to 7 of 18 that have no magnetic order, and made weak magnets' moments several times too large. Its competing phases and elements may have used any of our builds. Put on one zero, their energies agreed within 0.13 meV per atom in nine of ten, but about one magnetic run in fifty ended in another state."}, "notes": ["The moments are spins alone, and a site's is that within a sphere whose radius is about 0.4 of its atom's shortest bond.", "A label such as Pd1 counts that element's sites, in the structure's order."], "caution": "Some of these results are doubtful; see the notes after them.", "values": {"magnetic_order": "ferromagnetic", "kind_of_order_is_decided_in_this_method": false, "net_moment_μB_per_formula_unit": 0.69, "magnetisation_T": 0.094, "site_moments_μB": {"Pd1": 0.19, "Pd2": 0.13, "Pd3": 0.14}, "spin_polarisation_at_fermi_level_percent": -6, "list_of_orders": [{"order": "parallel spins", "energy_meV_per_magnetic_atom": 0}, {"order": "no moments", "energy_meV_per_magnetic_atom": 0.6}]}, "structure": {"cell": {"a": 3.847, "b": 11.648, "c": 3.858}, "sites": [["Pd", "2a", 0, 0, 0], ["Pd", "4i", 0, 0.3359, 0], ["Pd", "4j", 0, 0.1627, 0.5], ["Cu", "2c", 0.5, 0, 0.5]], "relaxed_in": "r²SCAN", "starting_structure": "a calculated one from the Alexandria database"}, "ground_state": {"method": "r²SCAN", "program": "dft", "energy_above_hull_meV_per_atom": 0}, "notes_on_the_results": {"notes": ["By their coarse meshes of k-points, the list's energies can be several meV off.", "The polarisation is averaged over about 0.1 eV, and is negative since it favours the minority spin.", "The magnetic order is undecided, since the lowest states are too close to rank with confidence. One of them has no moments, and the values are for another. DFT often gives a metal weak moments that the real one lacks, so this one's may not be real.", "This is the lowest state found from 31 collinear starts. The list's distances and energies, per Pd, are from rougher runs with fewer k-points, on the structure relaxed from parallel spins. With the two compared states relaxed and with the full k-points, the best other state lies 0.6 meV per Pd higher."]}}